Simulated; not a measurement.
{"formula": "Na4Ga3Si3O12Br", "space_group": "P-43n", "property": "Bader charges", "method": {"name": "r²SCAN, with Bader's analysis of the density", "program": "our DFT code", "known_error": "In our tests on over 100 crystals, our DFT code's and VASP's mean charges of an element differed by 0.01 e in the median, and by about 0.3 e at most, in perchlorates, where our DFT code's match a calculation with all the electrons."}, "notes": ["A Bader charge is not an oxidation state: in a salt it's usually smaller, and in an alloy it also counts how the atoms share the space.", "Our own script averages the atoms' charges, and gives any maximum of the density on a bond between two like atoms of a non-metal or metalloid to those atoms.", "The remaining notes are on the crystal's structure and ground state.", "The gap in r²SCAN is typically 20 to 30% too narrow, by our tests."], "values": {"mean_charges_e": {"Na": 0.89, "Ga": 2.0, "Si": 3.33, "O": -1.56, "Br": -0.86}, "mean_basin_volumes_Å3": {"Na": 9.4, "Ga": 9.0, "Si": 2.8, "O": 19.1, "Br": 54.2}}, "structure": {"cell": {"a": 9.001}, "sites": [["Na", "8e", 0.181, 0.181, 0.181], ["Ga", "6c", 0.25, 0.5, 0], ["Si", "6d", 0.25, 0, 0.5], ["O", "24i", 0.0696, 0.365, 0.6518], ["Br", "2a", 0, 0, 0]], "relaxed_in": "r²SCAN", "starting_structure": "a calculated one from the Materials Project"}, "ground_state": {"method": "r²SCAN", "program": "our DFT code", "energy_above_hull_meV_per_atom": 0, "magnetic_order": "none"}, "notes_on_the_results": {"notes": ["The basins leave out 2% of the cell, where the density is under 0.001 electrons per bohr³."]}, "run_times": {"this_property": ["Our DFT code, r²SCAN single point with Bader charges (46 atoms, 54 k-points): 33 s on 16 vCPUs (AMD EPYC)."]}}